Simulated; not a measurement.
{"formula": "GaGeAsSe", "space_group": "P3m1", "property": "second-order optical susceptibility", "method": {"name": "r²SCAN perturbation theory to third order, for the electrons at low frequency with the ions held, on the structure from r²SCAN+rVV10", "program": "The DFT code, with our own scripts for the figures over directions", "known_error": "In our tests on CdTe, ZnGeP₂, GaAs and ZnO, whose gaps in r²SCAN are under 1.5 eV, the largest entries were 1.2, 1.2, 1.35 and 3.2 times those measured with infrared light (ZnO's by Zu et al., arXiv:2304.14532), and a smaller entry was far rougher."}, "notes": ["The response has local fields but no excitons, and keeps r²SCAN's own gap, which is about 1.3 eV on its k-mesh, though a mesh can miss the band edges.", "d is half of χ⁽²⁾, in Voigt's notation with x along a and z along c. Symmetry, and Kleinman's at low frequency, gives the entries that aren't listed, and all change sign in the inverted crystal.", "A powder's d is Kurtz and Perry's root mean square over orientations, which ignores phase matching. The largest d is a size, without its sign."], "caution": "The crystal's structure or ground state is in some doubt; see the notes after the results.", "values": {"powder_d_pm_per_V": 29.4, "largest_d_with_pump_and_harmonic_polarised_alike_pm_per_V": 40.0, "light_polarised_for_that_d": "at θ = 55° from z and φ = −30° from x", "d_pm_per_V": {"d33": 23.5, "d31": 22.6, "d22": 17.1}, "refractive_indices_for_light_polarised": {"across c": 3.155, "along c": 2.739}, "miller_ratio_pm_per_V": 0.055}, "structure": {"cell": {"a": 3.777, "c": 7.911}, "sites": [["Ga", "1a", 0, 0, 0], ["Ge", "1a", 0, 0, 0.3064], ["As", "1b", "1/3", "2/3", 0.4479], ["Se", "1c", "2/3", "1/3", 0.857]], "relaxed_in": "r²SCAN+rVV10", "starting_structure": "a calculated one from the Alexandria database"}, "ground_state": {"method": "r²SCAN+rVV10", "program": "dft", "energy_above_hull_meV_per_atom": 29, "magnetic_order": "none"}, "notes_on_the_results": {"notes": ["Miller's ratio is the powder's d over the cube of the mean linear susceptibility. The run bounds its own numerical error at 0.05 pm/V in an entry of d.", "The remaining notes are on the crystal's structure and ground state.", "At its size, the gap in r²SCAN+rVV10 is typically 20 to 40% too narrow, by our tests, and can be under half the real one."]}, "run_times": {"this_property": ["r²SCAN DFPT Raman tensors and χ⁽²⁾ with their ground state (4 atoms, 108 k-points, 726-point k-mesh for the density and further k-points of its own for the field's response): 3.9 min on 16 vCPUs (Intel Xeon)."]}}